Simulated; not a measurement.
{"property": "adsorption energy beyond DFT", "adsorbate": "HBr", "adsorbate_name": "hydrogen bromide", "adsorbate_formula": "HBr", "surface": "bare monoclinic ZrO₂(-111)", "series": ["Adsorption of the hydrides of Ge, As, Se and Br on bare monoclinic ZrO₂(-111), changing the element", "Adsorption of the hydrogen halides on bare monoclinic ZrO₂(-111), changing the halogen", "Adsorption of HBr on bare oxides, changing the oxide", "Adsorption of HBr on monoclinic ZrO₂(-111), changing how the surface is ended"], "definition": "The energy of the slab with one adsorbate, less those of the relaxed clean slab and the free adsorbate, so that a negative one means binding. It has no zero-point, thermal or spin–orbit term.", "slab": "The slab was cut from the bulk crystal, with 3 trilayers, of which the lowest is held. Its back is bare and relaxed. Its cell has 72 O and 36 Zr, and one adsorbate on one side, which is 0.75 per nm².", "structures": "A value beyond DFT is from single points on r²SCAN+rVV10's lattice and structures, and not at its own minimum. The structure with the adsorbate is the lowest found in which it stays whole, from poses that learned potentials proposed. Its Br is bonded to 1 Zr of the surface.", "methods": {"RPA": "Exact exchange and the RPA's correlation on PBEsol's orbitals, with PAW, cutoffs of 570 eV for the orbitals and 200 eV for the response, and the DFT code's own corrections for that cutoff and for the mesh. It takes the whole slab, without spin, in a cell 22 Å high, with the Γ point, and the free adsorbate in a box. rSE adds renormalised single excitations.", "the functionals": "Plane-wave PAW DFT, with a dipole correction and Gaussian smearing of 0.01 eV, extrapolated to none. r²SCAN+rVV10 relaxed the slabs at a cutoff of 570 eV with the Γ point. rev-vdW-DF2, RPBE-D3, HSE06-D3 and ωB97M-V are self-consistent single points on those structures, at 510 eV (570 for ωB97M-V). D3 is the dftd3 library's, with zero damping for RPBE and Becke–Johnson damping for HSE06. The free adsorbate is in a box, at Γ. The DFT code's cutoffs are the middle of a smooth edge, and its single points have its search for lower electronic states. The slab's runs have no spin, and that with the adsorbate was tested for a magnetic state."}, "known_errors": {"beyond DFT": "This sort of face and adsorbate is unchecked against measurements. Against 13 measured energies of small molecules on bare TiO₂, RPA+rSE erred by 0.23 eV (29%) on average, nearly all by binding too strongly, which missed our marks; RPA erred by 0.06 eV (8%) on average, which met our marks; r²SCAN+rVV10 erred by 0.14 eV (18%) in the same cases. rSE can overshoot in bonds to a metal with an empty d shell. In 76 adsorptions on covalent faces, mostly weak ones (with a median of 0.4 eV), correcting a cluster to CCSD(T) moved RPA+rSE by 0.03 eV (6%) on average, and the RPA alone lay 0.09 eV (17%) from the result. In tests of convergence alone, a finer mesh or a higher response cutoff moved the RPA by 0.01 eV (1%) on average.", "the functionals": "Against 25 measured energies of small molecules on bare MgO, TiO₂ and ZnO, r²SCAN+rVV10 passed our check. It missed them by 0.12 eV on average (20% of their mean), always binding too strongly, and changes between like cases by 0.08 eV (23%). The other methods' errors in the energies were 9% in rev-vdW-DF2, 17% in RPBE-D3, 24% in HSE06-D3 and 19% in ωB97M-V. None of those adsorbates had Br, so this case counts as unchecked. In 76 adsorptions of molecules on silicon and, less often, its oxide and nitride, mostly weak ones, the mean differences from our values corrected to CCSD(T) were 8% (0.05 eV) for r²SCAN+rVV10, 10% for rev-vdW-DF2, 12% for ωB97M-V, 15% for RPBE-D3 and 17% for HSE06-D3. In 70 random cases, two searches that were at least as thorough as this one differed by over 0.05 eV in five (by up to 1.2 eV, or about 50%), and in a sixth only one of them found a minimum with the molecule whole. So a lower structure is missed in a few per cent or more. In 25 cases, 1.3 to 2 times the area moved the energy by 0.02 eV on average (1%), and 0.19 at most. In 27 cases on nine crystalline faces, a slab half as thick again moved it by 0.01 eV on average (1%) and 0.08 at most, but on rutile TiO₂(110) the thickness moved it by up to 0.3 eV (12%)."}, "notes": ["In r²SCAN+rVV10 the search also met a lower product of a reaction, so the whole adsorbate is at best metastable."], "adsorption_energy_eV": {"RPA+rSE": -0.49, "RPA": -0.38, "r²SCAN+rVV10": -0.47, "rev-vdW-DF2": -0.39, "RPBE-D3": -0.33, "HSE06-D3": -0.51, "ωB97M-V": -0.48}, "agreement": "All the methods agree on the sign.", "parts_of_RPA+rSE_eV": {"without_correlation": 0.17, "RPA_correlation": -0.55, "single_excitations": -0.11}, "structure": {"about": "In Å, from the slab's nearest atom, with z along the outward normal.", "cell_ang": [[11.97, 0.0, 0.0], [-4.981, 11.115, 0.0], [0.0, 0.0, 26.0]], "adsorbate": ["Br 0.82 0.38 2.95", "H 0.40 -0.88 3.45"], "nearest_atoms_of_the_slab": ["Zr 0.00 0.00 0.00", "O -1.20 -1.57 0.69", "O -0.61 2.10 0.57", "O 2.03 0.58 -0.13", "O 2.12 3.03 1.12", "O 1.26 -1.76 0.20", "Zr -0.05 -3.45 0.21", "O 1.48 -4.34 1.12", "Zr 3.17 -1.23 -0.32", "Zr 3.25 2.25 -0.32"]}, "run_times": ["the RPA on PBEsol's orbitals, in the DFT code (110 atoms): 58 s on one H200.", "the RPA on PBEsol's orbitals, in the DFT code (108 atoms): 62 s on one H100.", "the RPA on PBEsol's orbitals, for the free adsorbate, in the DFT code (2 atoms): 16 s on one H200."]}